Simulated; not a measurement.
{"formula": "RbCuSb2Se4·H2O", "space_group": "Pnma", "property": "relaxed structure and formation energy", "method": {"name": "r²SCAN", "program": "dft", "known_error": "On compounds other than oxides and halides in our tests, it missed measured formation enthalpies by 0.06 eV per atom and volumes by 1.6% on average. Its competing phases and elements may have used any of our builds. Put on one zero, their energies agreed within 0.13 meV per atom in nine of ten, but about one magnetic run in fifty ended in another state."}, "notes": ["The values with spin–orbit coupling rest on a further run, with no atom moved. All the others leave it out.", "The hull is built from a list of measured and predicted phases of these elements, in the same method. Most of those were relaxed by a learned potential and then loosely by DFT, which in a few left the potential's cell as it was.", "In our tests the cohesive energies of 22 transition metals missed by 0.4 eV per atom on average, and a compound carries its elements' errors in proportion.", "A label such as Sb1 counts that element's sites, in the structure's order.", "Our list of phases has no other structure of this formula, so none was compared.", "r²SCAN puts Cu's and Ag's filled d levels too high, so such a compound's gap is typically 0.6 to 1.1 eV too narrow, and can close."], "caution": "Some of these results are doubtful; see the notes after them.", "structure": {"cell": {"a": 11.113, "b": 4.08, "c": 21.543}, "sites": [["Rb", "4c", 0.1405, 0.25, 0.0805], ["Cu", "4c", 0.0964, 0.25, 0.2761], ["Sb", "4c", 0.1245, 0.25, 0.7625], ["Sb", "4c", 0.4628, 0.25, 0.9196], ["O", "4c", 0.0785, 0.25, 0.947], ["H", "8d", 0.1164, 0.0669, 0.9255], ["Se", "4c", 0.1426, 0.25, 0.5039], ["Se", "4c", 0.2922, 0.25, 0.3364], ["Se", "4c", 0.4011, 0.25, 0.7097], ["Se", "4c", 0.4281, 0.25, 0.1506]], "relaxed_in": "r²SCAN", "before_relaxation": {"source": "a calculated one from the Materials Project", "space_group": "Pnma", "cell": {"a": 11.366, "b": 4.117, "c": 21.422}, "sites": [["Rb", "4c", 0.1534, 0.25, 0.0808], ["Cu", "4c", 0.0937, 0.25, 0.2742], ["Sb", "4c", 0.1377, 0.25, 0.7621], ["Sb", "4c", 0.4658, 0.25, 0.9184], ["O", "4c", 0.0592, 0.25, 0.9501], ["H", "8d", 0.0962, 0.0666, 0.9282], ["Se", "4c", 0.14, 0.25, 0.5009], ["Se", "4c", 0.2861, 0.25, 0.3382], ["Se", "4c", 0.414, 0.25, 0.7092], ["Se", "4c", 0.425, 0.25, 0.1521]]}}, "values": {"formation_energy_eV_per_atom": -0.665, "energy_above_hull_meV_per_atom": 12, "cohesive_energy_eV_per_atom": 3.15, "band_gap_eV": 0.42, "gap_is_direct": true, "least_direct_gap_eV": 0.42, "density_g_per_cm3": 4.94, "volume_Å3_per_atom": 22.2, "magnetic_order": "none", "formation_energy_with_spin_orbit_eV_per_atom": -0.661, "band_gap_with_spin_orbit_eV": 0.38, "least_direct_gap_with_spin_orbit_eV": 0.38, "dimensions_of_bonding": 3, "is_polar": false, "nearest_neighbours_Å": {"O–H": 0.97, "Cu–Se": 2.45, "H–Se": 2.53, "Sb–Se": 2.55, "Rb–O": 2.96}, "neighbours": {"Rb": "3 O (1 at 2.96 and 2 at 3.23 Å) and 5 Se (2 at 3.48, 1 at 3.54 and 2 at 3.56 Å) [1 more Se at 4.26 Å]", "Cu": "4 Se (1 at 2.45, 2 at 2.49 and 1 at 2.53 Å) [CuSe₄ tetrahedron]", "Sb1": "6 Se (3 at 2.55 to 2.75 and 3 at 3.21 to 3.28 Å)", "Sb2": "5 Se (1 at 2.59, 2 at 2.81 and 2 at 2.97 Å) [SbSe₅ square pyramid]", "O": "2 H at 0.97 Å (100° apart) and 3 Rb (1 at 2.96 and 2 at 3.23 Å)", "H": "1 O at 0.97 Å, facing 1 Se at 2.53 Å (O–H···Se 158°)", "Se1": "3 Sb (1 at 2.59 and 2 at 2.97 Å) and 2 Rb at 3.56 Å", "Se2": "2 H at 2.53 Å (bonded to other atoms), 1 Cu at 2.53 Å and 2 Sb at 2.75 Å", "Se3": "2 Cu at 2.49 Å, 2 Sb at 2.55 and 3.28 Å and 2 Rb at 3.48 Å", "Se4": "1 Cu at 2.45 Å, 4 Sb (2 at 2.81 and 2 at 3.21 Å) and 1 Rb at 3.54 Å"}, "shortest_distances_of_other_pairs_Å": {"Cu–Sb": 3.3}, "lowest_mixture_of_other_formulas": [{"formula": "RbCuSb2Se4", "space_group": "C2/c", "share_of_atoms": 0.727, "formation_energy_eV_per_atom": -0.54, "structure_is_by_analogy": true}, {"formula": "H2O", "space_group": "Cmc2_1", "share_of_atoms": 0.273, "formation_energy_eV_per_atom": -1.045, "structure_is_from": "the Materials Project"}], "energy_above_that_mixture_meV_per_atom": 12}, "notes_on_the_results": {"notes": ["DFT reaches this structure both by itself and after a learned potential has taken the relaxation's first steps. No distortion of lower symmetry was looked for, except any that an order of spins or orbitals brings, so the crystal may be unstable against one.", "With a gap as narrow as this crystal's, r²SCAN can put the wrong valley lowest, as it does in Ge.", "Through its 4 Se, Cu shares edges with 4 Sb, and corners with 2 Cu (Cu–Se–Cu 110°) and 2 Sb. Through its 6 Se, Sb1 shares edges with 4 Cu and 3 Sb, and corners with 4 Sb (Sb–Se–Sb 146 to 160°). Through its 5 Se, Sb2 shares edges with 5 Sb, and corners with 2 Cu and 2 Sb (Sb–Se–Sb 160°). That count leaves out Rb and O.", "The formation energy is relative to bcc Rb, fcc Cu, rhombohedral Sb, O₂ molecules, H₂ molecules and trigonal Se.", "The relaxed crystal is itself among the listed phases, one from the Materials Project, and the Materials Project or the COD lists a sample in its space group.", "No moments survive from a start with parallel spins.", "The band gap is direct, at Γ."]}, "run_times": {"relaxation_and_ground_state": ["The learned potential PET-MAD, first guess at the structure, which DFT may not use (44 atoms): 16 s on 4 vCPUs (AMD EPYC).", "r²SCAN single point, 5 runs (44 atoms): from 14 s (10 k-points, spin-polarised) to 32 s (64 k-points) on 16 vCPUs (AMD EPYC), summing to 2.0 min.", "r²SCAN single point (44 atoms, 12 k-points): 22 s on 4 vCPUs (AMD EPYC).", "r²SCAN relaxation, 2 runs (44 atoms): 26 s (10 k-points, 9 steps) and 56 s (20 k-points, 10 steps) on 16 vCPUs (AMD EPYC).", "r²SCAN single point with band energies, 2 runs (44 atoms, 24 k-points): 22 s (bands at 4 k-points) and 45 s (bands at 48 k-points) on 16 vCPUs (AMD EPYC).", "r²SCAN+SOC single point with band energies (44 atoms, 12 k-points, bands at 11 k-points): 62 s on 16 vCPUs (AMD EPYC).", "Together these used 91 vCPU-minutes."]}}